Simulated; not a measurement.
{"formula": "Ba4Ga6O12S", "space_group": "I-43m", "property": "lattice thermal conductivity", "of": {"temperature_K": 300}, "method": {"name": "the phonons' Boltzmann equation with three-phonon, four-phonon and isotope scattering, and wave-like tunnelling between branches, on forces from r²SCAN", "program": "The DFT code, phono3py 4.13 and FourPhonon 1.3, with our own scripts for the force constants", "known_error": "In our test of r²SCAN near 300 K on 7 crystals with such strongly damped phonons, it was typically a factor of 1.4 from the measured value, and mostly too low."}, "notes": ["The crystal is taken as perfectly ordered, and any mixing of its elements on one kind of site, as in a solid solution, would usually lower the conductivity, and greatly if their masses differ widely.", "The conductivity is a mean over directions, for the perfect lattice as it is at 0 K, whether or not that survives to this temperature.", "The force constants were fitted to the forces in 48 randomly displaced supercells, with Born charges found by perturbation theory with r²SCAN.", "The strongest bonds set the cubic forces' share, which says little of a loosely held atom.", "The carriers' medians are weighted by the heat that each mode carries, and that of the free path needn't be the product of the other two. These medians follow whichever modes still carry the heat, so more scattering can raise them.", "Branches are counted from the lowest at each wavevector.", "The phonons' mesh has 343 wavevectors, and a listed mode's share of the heat is that of all its equivalent wavevectors together. The modes nearest Γ also stand for the longer waves that the mesh misses, so their shares, and those of the lowest frequencies, depend on the mesh. The four-phonon rates are sampled at random, so the lifetime and share of a mode that is scattered mostly that way can be far off.", "Tunnelling between branches is in the conductivity, and is left out of the shares of the heat and of the medians.", "Wavevectors q are in the reciprocal axes of the conventional cell.", "The remaining notes are on the crystal's structure and ground state.", "The gap in r²SCAN is typically 20 to 30% too narrow, by our tests."], "caution": "Some of these results are doubtful; see the notes after them.", "structure": {"cell": {"a": 9.729}, "sites": [["Ba", "8c", 0.1849, 0.1849, 0.1849], ["Ga", "12d", 0.25, 0.5, 0], ["O", "24g", 0.1577, 0.1577, 0.4543], ["S", "2a", 0, 0, 0]], "relaxed_in": "r²SCAN", "starting_structure": "a calculated one from the Open Quantum Materials Database"}, "values": {"conductivity_W_per_m_K": 1.1, "isotopically_pure_conductivity_W_per_m_K": 1.1, "conductivity_in_100_nm_grains_W_per_m_K": 0.96, "frequency_below_which_heat_is_carried_in_100_nm_grains_cm-1": {"50%": 41, "90%": 247}, "percent_of_heat_by_the_lowest_three_branches_in_100_nm_grains": 59, "lattice_thermal_diffusivity_mm2_per_s": 0.68, "isochoric_heat_capacity_MJ_per_m3_K": 1.66, "heat_carriers": {"median_free_path_nm": 19, "median_speed_km_per_s": 2.0, "median_lifetime_ps": 7.3, "percent_of_heat_capacity_that_carries_half_the_heat": 0.41}, "frequency_below_which_heat_is_carried_cm-1": {"50%": 35, "90%": 233}, "percent_of_heat_by_frequency_cm-1": {"0 to 50": 67, "50 to 100": 13, "100 to 150": 4, "150 to 200": 3, "200 to 250": 6, "250 to 300": 3, "over 300": 4}, "percent_of_heat_by_branch": {"1": 19, "2": 29, "3": 20, "4": 1, "5": 1, "6": 1, "7 to 69": 29}, "modes_that_carry_the_most_heat": [{"branch": 2, "at": "q = (1/7, 1/7, 0)", "equivalent_wavevectors": 12, "frequency_cm-1": 19, "speed_km_per_s": 2.5, "lifetime_ps": 32, "percent_of_heat": 15.8}, {"branch": 3, "at": "q = (1/7, 1/7, 0)", "equivalent_wavevectors": 12, "frequency_cm-1": 35, "speed_km_per_s": 4.9, "lifetime_ps": 8.3, "percent_of_heat": 14.8}, {"branch": 1, "at": "q = (1/7, 1/7, 0)", "equivalent_wavevectors": 12, "frequency_cm-1": 14, "speed_km_per_s": 2.0, "lifetime_ps": 25, "percent_of_heat": 8.1}, {"branch": 2, "at": "q = (2/7, 1/7, 1/7)", "equivalent_wavevectors": 24, "frequency_cm-1": 30, "speed_km_per_s": 2.3, "lifetime_ps": 8.8, "percent_of_heat": 5.2}, {"branch": 1, "at": "q = (2/7, 1/7, 1/7)", "equivalent_wavevectors": 24, "frequency_cm-1": 27, "speed_km_per_s": 1.9, "lifetime_ps": 9.4, "percent_of_heat": 4.0}, {"branch": 3, "at": "q = (2/7, 0, 0)", "equivalent_wavevectors": 6, "frequency_cm-1": 47, "speed_km_per_s": 4.4, "lifetime_ps": 6.0, "percent_of_heat": 3.7}, {"branch": 2, "at": "q = (3/7, 1/7, 0)", "equivalent_wavevectors": 24, "frequency_cm-1": 38, "speed_km_per_s": 1.9, "lifetime_ps": 5.4, "percent_of_heat": 2.0}, {"branch": 1, "at": "q = (2/7, 2/7, 0)", "equivalent_wavevectors": 12, "frequency_cm-1": 28, "speed_km_per_s": 1.9, "lifetime_ps": 10, "percent_of_heat": 1.8}], "heat_capacity_weighted_anharmonic_linewidth_percent_of_frequency": 5.7, "cubic_forces_at_classical_thermal_displacements_percent_of_harmonic": 17, "four_phonon_percent_of_heat_carrying_phonons_scattering": 18, "tunnelling_percent_of_conductivity": 34}, "ground_state": {"method": "r²SCAN", "program": "dft", "energy_above_hull_meV_per_atom": 40, "magnetic_order": "none"}, "notes_on_the_results": {"notes": ["The conductivity would be 18% higher without four-phonon scattering, and unchanged in the relaxation-time approximation.", "Our own correction for the longest sound waves, which phono3py's mesh samples poorly, gives 12% of the conductivity.", "The grains' walls are taken to scatter every phonon. The conductivity in grains includes 0.38 W/(m K) of tunnelling, which was calculated again with the walls' scattering added to the modes' widths.", "Tunnelling isn't calculated again for the mean values without four-phonon scattering and with one isotope of each element, but is held at 0.38 W/(m K).", "By the fitted force constants, the lowest optical mode at Γ is 50 cm⁻¹, with 63% of its kinetic energy on Ba, 21% on O and 15% on Ga; and the lowest mode of the waves that double the cell, at N, is 36 cm⁻¹, with 61% of its kinetic energy on Ba, 15% on O and 15% on Ga. Under 40 cm⁻¹ the fit can be off by tens of cm⁻¹, and can hide a weak instability. A mode can be low because its atoms are heavy, so these shares needn't show which atom is held most loosely.", "At 300 K its phonons are strongly damped. Heat then also shifts their frequencies, which is left out, and can change the value by a third or more.", "A separate calculation of its harmonic spectrum, by frozen waves, found no imaginary mode at its own wavevectors."]}, "run_times": {"this_property": ["Drawing of randomly displaced supercells: 1 s on 4 vCPUs (AMD EPYC).", "r²SCAN single point, 4 runs (69 atoms, 2 k-points): 20 to 21 s each on 4 vCPUs (AMD EPYC), summing to 83 s.", "r²SCAN single point, 48 runs: from 9 s (92 atoms, 2 k-points) to 26 s (115 atoms, 4 k-points) on 16 vCPUs (AMD EPYC), summing to 13 min.", "r²SCAN DFPT permittivity and Born charges with their ground state (23 atoms, 32 k-points, further k-points of its own for the field's response): 19 s on 16 vCPUs (AMD EPYC).", "phono3py and FourPhonon, phonon Boltzmann transport with three-phonon scattering and randomly sampled four-phonon processes, after a fit of force constants to given forces (23 atoms, 343 three-phonon q-points): 1.9 min on 16 vCPUs (AMD EPYC).", "Together these used 4.1 vCPU-hours."]}}